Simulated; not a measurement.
{"material": "amorphous In₅₀Hf₂₄Zn₁₄Sn₁₂ oxide", "nominal_atomic_percent": {"Hf": 9.2, "In": 19.16, "O": 61.69, "Sn": 4.6, "Zn": 5.36}, "how_its_cells_were_made": "The learned potential PET-MAD-S 1.6 cooled 6 melts of about 100 atoms (starting temperature 3700 to 4500 K) at 82 to 290 K/ps, with its pressure corrected to DFT's, to 45% of their starting temperature, and then to 300 K in a few ps. VASP, in r²SCAN+rVV10 without spin, then relaxed each glass's atoms and volume at 0 K. Springs kept the hot anions from pairing. So fast a quench leaves more disorder than a real glass has, and the composition may really crystallise or unmix.", "cell": "Number 5 of 6. One cell's values scatter about the glass's.", "atoms_in_the_cell": {"Hf": 9, "In": 20, "O": 64, "Sn": 5, "Zn": 6}, "structure": {"method": "A learned potential's quench, last relaxed in r²SCAN+rVV10 by our DFT code.", "cubic_cell_side_angstrom": 10.948, "positions_angstrom": {"Hf": [[10.44, 0.27, 2.53], [3.1, 10.54, 8.57], [5.88, 1.27, 8.15], [9.18, 1.3, 10.1], [8.11, 8.86, 3.61], [4.98, 4.28, 1.87], [5.34, 3.14, 4.99], [2.52, 4.9, 5.05], [8.64, 9.6, 7.43]], "In": [[9.71, 3.94, 1.67], [8.59, 6.54, 8.4], [7.79, 5.29, 3.93], [7.39, 1.63, 2.12], [4.8, 1.01, 0.25], [10.61, 2.98, 4.53], [6.87, 3.66, 10.12], [3.86, 4.53, 8.63], [8.22, 3.56, 7.12], [1.62, 2.65, 10.76], [5.75, 6.42, 6.67], [0.92, 10.57, 5.84], [10.51, 6.83, 5.5], [0.79, 7.76, 8.71], [1.19, 8.4, 3.17], [2.44, 1.91, 2.94], [5.58, 8.38, 9.11], [2.76, 8.16, 6.27], [8.86, 9.21, 0.08], [4.64, 7.23, 3.38]], "O": [[10.03, 9.24, 3.11], [1.93, 3.79, 8.94], [5.96, 8.86, 3.7], [6.31, 6.1, 2.62], [6.61, 4.92, 5.58], [4.17, 8.98, 7.71], [8.96, 5.81, 0.87], [4.05, 6.76, 5.37], [10.03, 3.09, 8.2], [2.92, 1.02, 10.19], [7.05, 7.91, 7.46], [7.62, 7.67, 9.98], [9.66, 5.28, 6.67], [10.46, 5.82, 9.21], [4.74, 6.34, 8.45], [1.46, 6.38, 4.33], [7.84, 8.35, 1.63], [5.17, 7.85, 0.17], [1.15, 6.89, 1.69], [3.31, 8.51, 2.38], [9.26, 0.19, 0.84], [3.71, 5.97, 1.68], [2.9, 9.92, 5.09], [9.74, 4.74, 3.67], [8.62, 7.14, 4.52], [9.89, 7.98, 7.51], [4.19, 0.83, 7.18], [1.62, 9.33, 7.73], [6.54, 3.43, 3.28], [0.91, 1.63, 1.54], [8.5, 2.83, 0.35], [1.55, 3.79, 3.57], [1.94, 6.62, 10.14], [4.19, 4.54, 3.85], [5.91, 1.07, 4.51], [6.33, 0.02, 1.29], [2.81, 9.3, 10.35], [5.87, 2.67, 0.91], [10.07, 10.93, 6.96], [8.27, 0.13, 3.4], [8.31, 9.67, 5.45], [1.75, 0.91, 7.38], [3.85, 4.05, 6.52], [7.64, 2.04, 8.95], [1.04, 10.05, 1.96], [0.53, 4.41, 0.67], [5.04, 2.91, 9.22], [1.1, 3.66, 6.1], [0.55, 1.01, 4.27], [8.86, 2.32, 5.56], [8.6, 10.4, 9.32], [5.97, 5.16, 0.24], [3.69, 0.45, 2.01], [3.23, 3.33, 1.32], [7.38, 4.9, 8.48], [5.22, 10.71, 9.42], [0.15, 1.34, 9.87], [9.47, 2.21, 2.76], [7.09, 0.05, 7.1], [3.53, 2.06, 4.75], [10.58, 8.21, 10.48], [1.44, 6.28, 7.08], [0.7, 8.57, 5.25], [6.36, 2.58, 6.62]], "Sn": [[7.73, 0.69, 5.28], [10.9, 6.34, 0.2], [6.95, 6.81, 0.75], [3.13, 7.6, 0.52], [0.38, 4.59, 7.81]], "Zn": [[4.31, 0.18, 5.25], [1.94, 5.01, 2.07], [0.01, 1.42, 7.93], [5.07, 10.13, 2.56], [2.76, 2.32, 6.62], [2.23, 10.68, 0.71]]}}, "density": {"method": "The volume that VASP's r²SCAN+rVV10 gave after the learned potential's quench.", "known_error": "It was 4% from the measured density (root mean square) in 45 oxide glasses and dense films.", "g_per_cm3": 7.48}, "thermal_conductivity": {"method": "Calculated by the harmonic theory of Allen and Feldman, in r²SCAN+rVV10 without spin, by our plane-wave PAW DFT code. That relaxed the cell's atoms again at its volume, to 0.003 eV/Å, and found its force constants by perturbation theory, at 500 eV and Γ. They were interpolated to 4×4×4 wavevectors, with the long-ranged forces of the Born charges. A mode's diffusivity sums its couplings to the others by the heat flux, and we gave that sum's delta function a Gaussian's standard deviation of 0.97 meV, which is four spacings of the lower half of the modes. The modes have Bose–Einstein statistics, and the structure is frozen at every temperature. Anharmonicity, the long free paths of sound waves, any electrons' heat and a film's interfaces are left out.", "known_error": "It usually reads low, and it failed its check on films. For about 55 bulk oxide glasses at room temperature, it gave a median 0.8 of the measured value, and 0.65 to 1.1 for eight in ten. About a quarter of those were measured as diffusivities, which we multiplied by our own heat capacities. For 19 oxide and nitride films the median was 0.8 too, but that range was 0.5 to 1.6, and it predicted the changes between one laboratory's films no better than assuming none. In–Zn and In–Ga–Zn oxides read 0.45 to 0.75, and no oxide of Hf or Zr could be checked. Other temperatures are nearly unchecked, and the cold values can be much lower still, as Si₃N₄'s was at 100 K.", "at_300_k_w_per_m_k": 0.83, "along_x_y_and_z_at_300_k_w_per_m_k": [0.793, 0.853, 0.844], "by_temperature_w_per_m_k": {"100 K": 0.451, "150 K": 0.599, "200 K": 0.705, "250 K": 0.779, "300 K": 0.83, "400 K": 0.893, "500 K": 0.927, "600 K": 0.947}}, "dielectric_response": {"method": "Perturbation theory in r²SCAN+rVV10 by our DFT code, on a shifted 2×2×2 mesh, with the ions' part from the harmonic modes at Γ. One soft mode can dominate that part in a cell.", "known_error": "These weren't themselves checked against measurements. In 356 oxide cells both constants were a median 2% above those of a method in VASP, whose static constant erred by about 25% against measured oxides. That one was 1.6 to 1.8 times too high for five of nine films with much La or Zr, and only 0.4 to 0.6 of the four highest measured constants, those of Nb₂O₅, SrTa₂O₆, LaLuO₃ and a bismuth borate.", "electronic_dielectric_constant": 4.42, "static_dielectric_constant": 19.5, "mean_born_charges_e": {"Hf": 4.98, "In": 3.34, "O": -2.26, "Sn": 4.07, "Zn": 2.14}}, "notes_on_the_results": {"remarks": ["2 of the 6 melts showed Bragg peaks at first, and ended amorphous only when cooled again, faster."]}, "run_times": ["r²SCAN+rVV10 relaxation, perturbation theory with a field and Allen–Feldman sums in our DFT code (104 atoms): 708 s on 16 vCPUs (AMD EPYC)."]}